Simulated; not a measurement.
{"step": "SiHCl3* → SiCl3* + H*", "covered_by": "C6H6*, 3 in the cell, or 1.7 a nm²", "abbreviations": {"C6H6": "benzene, C6H6"}, "face": "C54-TiSi₂(111)", "about": "Part of a network of reactions for the thermal atomic layer deposition of TiSi2 on itself. The slab was cut from the crystal at rev-vdW-DF2's lattice (a = 4.805, b = 8.267, c = 8.541 Å), and is 6.9 Å thick, with its lowest 42% of atoms held and Si outermost. In rev-vdW-DF2 it had the lowest surface energy of 26 endings of 9 low-index faces that aren't polar, each in its smallest cell, at chemical potentials midway between those of the film's equilibria with its two neighbouring solids. In rev-vdW-DF2's tests of this slab with Cl, CO and an adatom, a finer k-mesh than the energies' moved an energy of adsorption by up to 0.01 eV (1.1%), a wider cell (where the site was the same) by 0.006 eV (0.5%), and more held layers by 0.04 eV (3.5%), where the percentages are of those energies' mean size. The film is taken to be this form of the crystal, though it may grow in another, or be amorphous.", "method": "Plane-wave PAW DFT in our DFT code. rev-vdW-DF2 made the structures and vibrations, from starts that learned potentials proposed, and r²SCAN+rVV10, optB88-vdW and RPBE are single points on those structures. optB88-vdW is close kin to rev-vdW-DF2, so their agreement shows little. RPBE has no dispersion, so it binds large fragments too weakly, to the slab and to each other. A star marks what is adsorbed. Energies are electronic, with no zero-point energy unless they say so. PET-MAD ran with D3 dispersion. The slab is Ti32Si64, with its lowest 40 atoms held, in a cell of 1.82 nm² by 25 Å, with a dipole correction. Its k-mesh is 2×2 shifted for structures and 2×2 shifted for energies, which are extrapolated from a Gaussian smearing of 0.2 eV. Each energy had a search for lower electronic states. rev-vdW-DF2's also tested for a magnet, and the other methods have spin only where it found one. In a bond or a structure the slab's atoms are marked (s) and the layer's (l), and z is from the slab's highest atom under the layer alone. Atoms count as bonded within 1.22 times the sum of their covalent radii plus 0.1 Å, and hollows of different stacking aren't told apart. Wavenumbers are with the slab held still, so by the reduced mass the stretch of a bond to one of its atoms is too low, by up to about half where that atom is much the lighter. The layer is held still too, so the stretch of a heavy atom's bond to one of its light atoms can be several times too low. The layer's copies are spectators, and whatever the equation names is added to them. Every structure has that same count, which stay whole on the slab but are arranged anew, and its energy is taken against the layer alone, as its own search arranged it, which needn't be the lowest way. What is added can squeeze the spectators into the rest of a small cell, which can cost more than on a wide face at this coverage. Only a metal atom that is added, bare or in a complex, may bond to spectators, and not if one of its ligands is their like. Any other bond to one counts as another species, and so as another step. Whether such a layer would form, or last at a process's temperature, isn't tested here. Each reactant and product is at its lowest found, in a cell of its own with the whole layer. But SiHCl3* was sought by landing the free molecule, so a lower form may lie behind a barrier. A path may pass through such a form, and the values still count from the given one.", "the_layer_alone_in_rev-vdW-DF2": {"copies_by_their_bonds": {"no bond to the slab": 3}}, "search": "The learned potential PET-MAD began 18 scans and 40 guesses with the bonds half made, tried tops in 112 further arrangements of the spectators, and refined the lowest. DFT tried 4 of its lowest paths, and a lower one may exist. Moves between sites, of the spectators too, are taken to be faster than the step.", "known_errors": ["Against 15 barriers of small molecules on Ru, Rh, Ir and NiAl, derived from measurements (three are those of functionals that match molecular beams, one of them RPBE), the mean absolute error was 0.41 eV (46% of the mean size) in rev-vdW-DF2, 0.50 (55%) in r²SCAN+rVV10, 0.35 (39%) in optB88-vdW and 0.16 (18%) in RPBE. On average rev-vdW-DF2 put the 7 from the gas 0.56 eV (77%) too low, the 5 splittings on the surface 0.29 eV (31%) too low and the 3 recombinations 0.28 eV (22%) too high. In rev-vdW-DF2, 29 differences between them of over 0.2 eV (0.87 on average) were 58% off, and 86% had the right sign. So rev-vdW-DF2 missed our pass mark (0.2 eV and 25%, with differences under 50% off and 85% right in sign). RPBE met it. Trends between faces are barely tested. No measured case had a halogen, a precursor or a large ligand, or was on Mo or a silicide.", "That check is of clean faces. Among spectators only two values were checked, water's binding among O on Ru and CO's barrier to burning among O on Rh (with 0.44 of a layer, against the measured 0.5), and the mean absolute error was 0.18 eV (20% of the mean size) in rev-vdW-DF2, 0.33 (37%) in r²SCAN+rVV10, 0.18 (21%) in optB88-vdW and 0.27 (30%) in RPBE. These are too few for a pass.", "A lower arrangement may exist. A fragment that is no step's reactant has seldom had such a start.", "Of 161 random states and tops on covered faces, a search twice as long from another seed found one lower by over 0.1 eV for 29 (18%), by 1.12 eV at most, and only a higher one for 25. It found one for 1 of the 2 that had none.", "In 14 random cases with no spin in the narrower cells, VASP's r²SCAN+rVV10 gave the saddles' heights over their two ends within 0.008 eV of this program's on average (1.0% of their mean size), and 0.04 eV at worst."], "outcome": "On the lowest proposed path DFT found no saddle, and its start relaxed straight to the products. The top is no stationary point: DFT relaxed it with its reacting coordinates held where PET-MAD's path was highest, and with springs on any other bond within the adsorbate that was about to part.", "in_rev-vdW-DF2": {"apart": {"SiHCl3*": "it lies clear of the slab", "H*": "H to 1 Si and 1 Ti"}, "along_the_path": {"top": {"eV_against_the_top_on_the_structures_mesh": 0.0, "parting_Si2–H3_Å": 1.52, "bonded": "Si to 1 Ti; H to 1 Ti"}, "after": {"eV_against_the_top_on_the_structures_mesh": -0.46, "parting_Si2–H3_Å": 2.06, "bonded": "Si to 1 Si and 1 Ti; H to 1 Si and 1 Ti"}}, "at_the_top": {"bonds_to_the_slab_Å": {"Si2–Ti(s)": [2.98], "H3–Ti(s)": [1.91]}, "own_bonds_Å": {"Cl1–Si2": 2.08, "Si2–H3": 1.52, "Si2–Cl4": 2.1, "Si2–Cl5": 2.08}, "bader_charge_e": -0.34, "bader_charges_e": {"Cl1": -0.73, "Si2": 2.52, "H3": -0.67, "Cl4": -0.73, "Cl5": -0.73}, "work_function_eV": {"the_layer_alone": 4.35, "with_it": 4.66}, "wavenumbers_cm-1": "124i 34i 36 53 92 106 155 181 185 260 386 485 518 1062 1856", "to_the_nearest_spectators_Å": ["Cl4–H(l) 2.98", "Cl1–H(l) 3.05", "Cl5–H(l) 3.07"], "structure_Å": "Cl1 0.00 0.00 2.86; Si2 0.93 1.70 2.10; H3 1.70 1.24 0.88; Cl4 2.67 1.83 3.28; Cl5 -0.14 3.37 2.75; Ti(s) 1.22 1.86 -0.86; H(l) 3.56 4.64 2.85; H(l) 0.95 -2.89 3.14; H(l) -2.64 1.62 3.05"}}, "notes": ["Some of the clean face's values are from a cell of another width.", "The clean face's top is no saddle.", "In RPBE the reactant lies above the free molecule at this structure, so barriers and rates from that state mean little there."], "doubts": ["The barrier to getting through the layer from the gas has no estimate here, and may be what limits this step.", "Some of these results are doubtful; see the notes after them."], "notes_on_the_results": {"doubts": ["In rev-vdW-DF2 2 of 5 starts of SiHCl3* didn't stay as they were. The lowest of those became SiCl3* + H*, 0.46 eV below the given state, which may be short-lived."]}, "run_times": ["a search for a fragment's layers with the learned potential PET-MAD (192 atoms): 5,663 s on 16 vCPUs (AMD EPYC).", "anneals by molecular dynamics, and relaxations with a learned potential, and not DFT (132 atoms): 143 s on one shared H100.", "relaxations with a learned potential, and not DFT (132 atoms): 3 s on one shared H100.", "rev-vdW-DF2 relaxation of a slab in our DFT code, 4 runs (132 atoms): 192 to 464 s each on 16 vCPUs (AMD EPYC).", "rev-vdW-DF2 single point on a slab in our DFT code, with a search for lower electronic states, 3 runs (132 to 137 atoms): 32 to 344 s each on 16 vCPUs (AMD EPYC).", "a search for a fragment's poses with the learned potential PET-MAD (101 atoms): 418 s on 16 vCPUs (AMD EPYC).", "a search for a step's saddles with the learned potential PET-MAD, 2 runs (101 to 137 atoms): 1,228 to 3,363 s each on 16 vCPUs (AMD EPYC, Intel Xeon).", "a search for a fragment's poses among spectators with the learned potential PET-MAD (137 atoms): 456 s on 16 vCPUs (Intel Xeon).", "rev-vdW-DF2 search for a saddle and its ends in our DFT code, with the learned potential PET-MAD choosing the steps (137 atoms): 3,972 s on 16 vCPUs (Intel Xeon).", "r²SCAN+rVV10 single point on a slab in our DFT code, with a search for lower electronic states, 2 runs (132 to 137 atoms): 128 to 161 s each on 16 vCPUs (AMD EPYC).", "optB88-vdW single point on a slab in our DFT code, with a search for lower electronic states, 2 runs (132 to 137 atoms): 31 to 52 s each on 16 vCPUs (AMD EPYC).", "RPBE single point on a slab in our DFT code, with a search for lower electronic states, 2 runs (132 to 137 atoms): 28 to 50 s each on 16 vCPUs (AMD EPYC).", "rev-vdW-DF2 force constants of an adsorbate by finite differences in our DFT code (137 atoms): 827 s on 16 vCPUs (AMD EPYC)."]}